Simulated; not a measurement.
{"series": "Wet etching of ZrF₃–OZr(OH)₃, with 3 further water molecules", "what_changes": "the etchant", "about": "These values are gathered from the members' own records, and the series may have further members that aren't given here. A pair of members is compared in the methods that have both. The methods disagree on it if two put it in opposite orders, each by more than any stated margin, and it's otherwise too close to tell if one is within that margin. Signs are counted likewise. A percentage is null where the mean size is within the margin. Agreement between methods doesn't show that they're right.", "quantities": [{"quantity": "the free-energy barrier at 25 °C, in kJ/mol, as the largest rise from the separate reactants, their complex or an intermediate", "methods_and_checks": ["Each cluster is a free molecule, whose name gives the bond that breaks after a dash, or as atoms 1 and 2 of its SMILES, and one step's rate isn't a film's etch rate. The functionals' values are def2-TZVPD single points by PySCF 2.15.1, in SMD water unless another continuum is named, on B3LYP-D4's structures, which a learned potential proposed, and with B3LYP-D4's vibrations. Any CCSD(T) is Psi4 1.11's DLPNO, with MP2's correction to the basis limit and ωB97M-V's solvation. The separate reactants are the cluster alone, and the etchant with its waters, each at 1 mol/L but for water, which is pure. Every method's barrier is along the path whose top is the lowest found by ωB97M-V, though it may start from a minimum beside that path, and every method's highest free energy is on that same path, which needn't be the lowest by the other methods. These calculations missed their check against measurements. ωB97M-V's barriers are 13 kJ/mol (17%) off on average for molecules in water, and order 49 of 53 clearly different pairs rightly, but its differences are about as far off as the measured ones are large. Against films' etch rates it's 27 kJ/mol (30%) off for Si, Ge and their compounds, and 44 (54%) too low for metals' oxides. It orders only 24 of 35 clear pairs of films rightly, and wrongly makes nitride faster than silica in dilute HF, and Ge slower than Si in H₂O₂.", "A metal starts with at most four neighbours here, fewer than it has in many solids, and so may react far more easily than its film. Its levels include its uptake of water, which is taken to be fast, so they aren't like for like with a nonmetal's. It can take up only the case's own few waters, which it shares with any second metal, so it may still have too few.", {"for": ["OH⁻", "H₃O⁺ (hydrolysis)"], "about": "Water's own path also runs in such a bath, so a barrier above water's doesn't mean that this etchant slows the step."}, {"for": ["HF with H₃O⁺", "HCl"], "about": "The etchant's parts start together, and the cost of bringing them together from a dilute bath is left out."}], "members": [{"member": "water", "note": "Hydrolysis.", "ωB97M-V": 50.5, "PBE0-D3(BJ)": 44.5, "r²SCAN-D4": 46.2, "LC-ωPBE-D3(BJ)": 51.8, "ωB97M-V in C-PCM": 61.6}, {"member": "OH⁻", "note": "Hydrolysis.", "ωB97M-V": 61.7, "PBE0-D3(BJ)": 56.5, "r²SCAN-D4": 57.8, "LC-ωPBE-D3(BJ)": 64.5, "ωB97M-V in C-PCM": 78.7}, {"member": "H₃O⁺ (hydrolysis)", "note": "Hydrolysis.", "ωB97M-V": 59.5, "PBE0-D3(BJ)": 51.5, "r²SCAN-D4": 56.4, "LC-ωPBE-D3(BJ)": 53.6, "ωB97M-V in C-PCM": 65.9}, {"member": "HF", "note": "Binding first.", "ωB97M-V": 67.5, "PBE0-D3(BJ)": 50.6, "r²SCAN-D4": 53.2, "LC-ωPBE-D3(BJ)": 59.6, "ωB97M-V in C-PCM": 87.7}, {"member": "F⁻", "note": "Binding first.", "ωB97M-V": 69.2, "PBE0-D3(BJ)": 62.8, "r²SCAN-D4": 64.2, "LC-ωPBE-D3(BJ)": 69.9, "ωB97M-V in C-PCM": 81.3}, {"member": "HF₂⁻", "note": "Binding first.", "ωB97M-V": 49.9, "PBE0-D3(BJ)": 50.4, "r²SCAN-D4": 45.6, "LC-ωPBE-D3(BJ)": 51.5, "ωB97M-V in C-PCM": 46.3}, {"member": "HF with H₃O⁺", "note": "Binding first. Its zero leaves out the coming together of HF and H₃O⁺ from a dilute bath, whose free energy is +21 kJ/mol by ωB97M-V at 1 mol/L, from three waters round each.", "ωB97M-V": 40.7, "PBE0-D3(BJ)": 43.5, "r²SCAN-D4": 38.6, "LC-ωPBE-D3(BJ)": 43.3, "ωB97M-V in C-PCM": 33.0}, {"member": "H₃PO₄", "note": "Binding first. Its record lists a doubt.", "ωB97M-V": 43.6, "PBE0-D3(BJ)": 49.6, "r²SCAN-D4": 44.9, "LC-ωPBE-D3(BJ)": 47.6, "ωB97M-V in C-PCM": 55.5}, {"member": "HCl", "note": "Binding first. Its zero leaves out the coming together of Cl⁻ and H₃O⁺ from a dilute bath, whose free energy is +22 kJ/mol by ωB97M-V at 1 mol/L, from three waters round each.", "ωB97M-V": 60.8, "PBE0-D3(BJ)": 54.4, "r²SCAN-D4": 57.5, "LC-ωPBE-D3(BJ)": 57.7, "ωB97M-V in C-PCM": 82.8}, {"member": "H₂O₂, keeping its O–O bond", "note": "Binding first.", "ωB97M-V": 56.0, "PBE0-D3(BJ)": 45.4, "r²SCAN-D4": 47.6, "LC-ωPBE-D3(BJ)": 53.5, "ωB97M-V in C-PCM": 64.0}], "agreement": {"margin": 4.0, "all methods": {"on_each_member's_sign": {"agree": 10, "disagree": 0}, "on_each_pair's_order": {"agree": 20, "disagree": 9, "too_close_to_tell": 16}}, "PBE0-D3(BJ) against ωB97M-V": {"on_each_member's_sign": {"agree": 10, "disagree": 0}, "on_each_pair's_order": {"agree": 23, "disagree": 4, "too_close_to_tell": 18}, "mean_difference": -5.02, "mean_absolute_difference_as_percent_of_the_mean_size": 12.3, "mean_absolute_difference_in_changes_between_members_as_percent_of_their_mean_size": 67.0}, "r²SCAN-D4 against ωB97M-V": {"on_each_member's_sign": {"agree": 10, "disagree": 0}, "on_each_pair's_order": {"agree": 30, "disagree": 2, "too_close_to_tell": 13}, "mean_difference": -4.74, "mean_absolute_difference_as_percent_of_the_mean_size": 8.9, "mean_absolute_difference_in_changes_between_members_as_percent_of_their_mean_size": 38.2}, "LC-ωPBE-D3(BJ) against ωB97M-V": {"on_each_member's_sign": {"agree": 10, "disagree": 0}, "on_each_pair's_order": {"agree": 31, "disagree": 1, "too_close_to_tell": 13}, "mean_difference": -0.64, "mean_absolute_difference_as_percent_of_the_mean_size": 5.8, "mean_absolute_difference_in_changes_between_members_as_percent_of_their_mean_size": 40.5}, "ωB97M-V in C-PCM against ωB97M-V": {"on_each_member's_sign": {"agree": 10, "disagree": 0}, "on_each_pair's_order": {"agree": 34, "disagree": 1, "too_close_to_tell": 10}, "mean_difference": 9.74, "mean_absolute_difference_as_percent_of_the_mean_size": 21.5, "mean_absolute_difference_in_changes_between_members_as_percent_of_their_mean_size": 96.7}}}, {"quantity": "the path's highest free energy above the separate reactants at 25 °C, in kJ/mol", "methods_and_checks": ["Each cluster is a free molecule, whose name gives the bond that breaks after a dash, or as atoms 1 and 2 of its SMILES, and one step's rate isn't a film's etch rate. The functionals' values are def2-TZVPD single points by PySCF 2.15.1, in SMD water unless another continuum is named, on B3LYP-D4's structures, which a learned potential proposed, and with B3LYP-D4's vibrations. Any CCSD(T) is Psi4 1.11's DLPNO, with MP2's correction to the basis limit and ωB97M-V's solvation. The separate reactants are the cluster alone, and the etchant with its waters, each at 1 mol/L but for water, which is pure. Every method's barrier is along the path whose top is the lowest found by ωB97M-V, though it may start from a minimum beside that path, and every method's highest free energy is on that same path, which needn't be the lowest by the other methods. These calculations missed their check against measurements. ωB97M-V's barriers are 13 kJ/mol (17%) off on average for molecules in water, and order 49 of 53 clearly different pairs rightly, but its differences are about as far off as the measured ones are large. Against films' etch rates it's 27 kJ/mol (30%) off for Si, Ge and their compounds, and 44 (54%) too low for metals' oxides. It orders only 24 of 35 clear pairs of films rightly, and wrongly makes nitride faster than silica in dilute HF, and Ge slower than Si in H₂O₂.", "A metal starts with at most four neighbours here, fewer than it has in many solids, and so may react far more easily than its film. Its levels include its uptake of water, which is taken to be fast, so they aren't like for like with a nonmetal's. It can take up only the case's own few waters, which it shares with any second metal, so it may still have too few.", {"for": ["OH⁻", "H₃O⁺ (hydrolysis)"], "about": "Water's own path also runs in such a bath, so a barrier above water's doesn't mean that this etchant slows the step."}, {"for": ["HF with H₃O⁺", "HCl"], "about": "The etchant's parts start together, and the cost of bringing them together from a dilute bath is left out."}], "members": [{"member": "water", "ωB97M-V": -62.6, "PBE0-D3(BJ)": -38.3, "r²SCAN-D4": -59.2, "LC-ωPBE-D3(BJ)": -55.2, "ωB97M-V in C-PCM": -99.0}, {"member": "OH⁻", "ωB97M-V": -105.1, "PBE0-D3(BJ)": -75.2, "r²SCAN-D4": -97.1, "LC-ωPBE-D3(BJ)": -91.0, "ωB97M-V in C-PCM": -156.0}, {"member": "H₃O⁺ (hydrolysis)", "ωB97M-V": -68.0, "PBE0-D3(BJ)": -41.9, "r²SCAN-D4": -58.6, "LC-ωPBE-D3(BJ)": -60.7, "ωB97M-V in C-PCM": -100.5}, {"member": "HF", "ωB97M-V": -73.1, "PBE0-D3(BJ)": -51.4, "r²SCAN-D4": -71.1, "LC-ωPBE-D3(BJ)": -67.0, "ωB97M-V in C-PCM": -99.5}, {"member": "F⁻", "ωB97M-V": -58.2, "PBE0-D3(BJ)": -34.3, "r²SCAN-D4": -57.6, "LC-ωPBE-D3(BJ)": -48.5}, {"member": "HF₂⁻", "ωB97M-V": -55.6, "PBE0-D3(BJ)": -38.8, "r²SCAN-D4": -61.7, "LC-ωPBE-D3(BJ)": -48.5, "ωB97M-V in C-PCM": -111.0}, {"member": "HF with H₃O⁺", "ωB97M-V": -116.0, "PBE0-D3(BJ)": -72.9, "LC-ωPBE-D3(BJ)": -103.3, "ωB97M-V in C-PCM": -147.0}, {"member": "H₃PO₄", "ωB97M-V": -89.6, "PBE0-D3(BJ)": -70.2, "r²SCAN-D4": -89.8, "LC-ωPBE-D3(BJ)": -86.0, "ωB97M-V in C-PCM": -119.2}, {"member": "HCl", "ωB97M-V": -80.6, "PBE0-D3(BJ)": -50.5, "r²SCAN-D4": -66.7, "LC-ωPBE-D3(BJ)": -71.9, "ωB97M-V in C-PCM": -107.8}, {"member": "H₂O₂, keeping its O–O bond", "ωB97M-V": -66.4, "PBE0-D3(BJ)": -40.0, "r²SCAN-D4": -64.9, "LC-ωPBE-D3(BJ)": -56.4, "ωB97M-V in C-PCM": -91.9}]}, {"quantity": "the free energy of the whole reaction with the neutral reagent, between separate molecules with no explicit water at 25 °C, in kJ/mol", "methods_and_checks": ["Each cluster is a free molecule, whose name gives the bond that breaks after a dash, or as atoms 1 and 2 of its SMILES, and one step's rate isn't a film's etch rate. The functionals' values are def2-TZVPD single points by PySCF 2.15.1, in SMD water unless another continuum is named, on B3LYP-D4's structures, which a learned potential proposed, and with B3LYP-D4's vibrations. Any CCSD(T) is Psi4 1.11's DLPNO, with MP2's correction to the basis limit and ωB97M-V's solvation. The separate reactants are the cluster alone, and the etchant with its waters, each at 1 mol/L but for water, which is pure.", "Against eight measured equilibria, ωB97M-V's net reactions are 28 kJ/mol (109%) too favourable for the four in which HF replaces a borate's OH, and 6 (47%) off on average for the rest.", {"for": ["HF"], "about": "Against the NBS tables (Wagman et al., J. Phys. Chem. Ref. Data 11, Suppl. 2, 1982), ωB97M-V in SMD hydrates a lone HF 14 kJ/mol (43%) too weakly, and a water 4 kJ/mol (16%) too strongly, which by itself makes the side with HF too high."}], "members": [{"member": "water", "ωB97M-V": 9.3, "PBE0-D3(BJ)": 12.0, "r²SCAN-D4": 10.7, "LC-ωPBE-D3(BJ)": 10.4, "CCSD(T)": 17.0, "ωB97M-V in C-PCM": 10.7}, {"member": "HF", "ωB97M-V": -32.4, "PBE0-D3(BJ)": -28.5, "r²SCAN-D4": -33.6, "LC-ωPBE-D3(BJ)": -34.3, "CCSD(T)": -24.2, "ωB97M-V in C-PCM": -22.2}, {"member": "H₃PO₄", "ωB97M-V": 1.6, "PBE0-D3(BJ)": 3.2, "r²SCAN-D4": 5.1, "LC-ωPBE-D3(BJ)": -1.2, "CCSD(T)": 5.1, "ωB97M-V in C-PCM": 14.9}, {"member": "HCl", "ωB97M-V": -3.2, "PBE0-D3(BJ)": -5.3, "r²SCAN-D4": -5.5, "LC-ωPBE-D3(BJ)": -0.1, "CCSD(T)": -0.1, "ωB97M-V in C-PCM": 0.4}, {"member": "H₂O₂, keeping its O–O bond", "ωB97M-V": 8.0, "PBE0-D3(BJ)": 12.4, "r²SCAN-D4": 2.9, "LC-ωPBE-D3(BJ)": 12.9, "CCSD(T)": 8.8, "ωB97M-V in C-PCM": 8.6}], "agreement": {"margin": 4.0, "all methods": {"on_each_member's_sign": {"agree": 2, "disagree": 0, "too_close_to_tell": 3}, "on_each_pair's_order": {"agree": 6, "disagree": 2, "too_close_to_tell": 2}}, "PBE0-D3(BJ) against ωB97M-V": {"on_each_member's_sign": {"agree": 3, "disagree": 0, "too_close_to_tell": 2}, "on_each_pair's_order": {"agree": 9, "disagree": 0, "too_close_to_tell": 1}, "mean_difference": 2.1, "mean_absolute_difference_as_percent_of_the_mean_size": 27.0, "mean_absolute_difference_in_changes_between_members_as_percent_of_their_mean_size": 16.2}, "r²SCAN-D4 against ωB97M-V": {"on_each_member's_sign": {"agree": 2, "disagree": 0, "too_close_to_tell": 3}, "on_each_pair's_order": {"agree": 8, "disagree": 0, "too_close_to_tell": 2}, "mean_difference": -0.74, "mean_absolute_difference_as_percent_of_the_mean_size": 24.8, "mean_absolute_difference_in_changes_between_members_as_percent_of_their_mean_size": 22.1}, "LC-ωPBE-D3(BJ) against ωB97M-V": {"on_each_member's_sign": {"agree": 3, "disagree": 0, "too_close_to_tell": 2}, "on_each_pair's_order": {"agree": 8, "disagree": 0, "too_close_to_tell": 2}, "mean_difference": 0.88, "mean_absolute_difference_as_percent_of_the_mean_size": 25.3, "mean_absolute_difference_in_changes_between_members_as_percent_of_their_mean_size": 21.6}, "CCSD(T) against ωB97M-V": {"on_each_member's_sign": {"agree": 3, "disagree": 0, "too_close_to_tell": 2}, "on_each_pair's_order": {"agree": 8, "disagree": 0, "too_close_to_tell": 2}, "mean_difference": 4.66, "mean_absolute_difference_as_percent_of_the_mean_size": 42.8, "mean_absolute_difference_in_changes_between_members_as_percent_of_their_mean_size": 20.5}, "ωB97M-V in C-PCM against ωB97M-V": {"on_each_member's_sign": {"agree": 3, "disagree": 0, "too_close_to_tell": 2}, "on_each_pair's_order": {"agree": 7, "disagree": 2, "too_close_to_tell": 1}, "mean_difference": 5.82, "mean_absolute_difference_as_percent_of_the_mean_size": 53.4, "mean_absolute_difference_in_changes_between_members_as_percent_of_their_mean_size": 36.2}}}]}